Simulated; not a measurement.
{"formula": "CsPaB2O6", "space_group": "Pmn2_1", "property": "spin–orbit splittings at the band edges", "method": {"name": "r²SCAN with spin–orbit coupling", "program": "dft", "known_error": "In our tests on 11 semiconductors with no atom heavier than tellurium, r²SCAN's split-off energies were typically 5% under the measured ones (in Carrier and Wei, arXiv:cond-mat/0403409), while its gaps are usually too narrow, and its spin splittings have had only one test against measurement (Sakano et al., arXiv:1205.3005)."}, "notes": ["The bands, and so the gap, were made self-consistent with spin–orbit coupling, with no atom moved.", "Coordinates of k are in the reciprocal axes of the conventional cell.", "The remaining notes are on the crystal's structure and ground state.", "Few compounds of Pa have been made, so a missing competing phase is likelier than usual.", "Where empty 5f levels set the gap, that in r²SCAN can be far narrower than a hybrid functional's, and we haven't tested it against measurement.", "With spin–orbit coupling a gap in r²SCAN is usually too narrow, so it needn't be nearer the real one than the gap without."], "caution": "Some of these results are doubtful; see the notes after them.", "values": {"r²SCAN_gap_without_the_coupling_eV": 3.63, "r²SCAN_gap_with_the_coupling_eV": 3.26, "valence_top_at": "Γ", "conduction_bottom_at": "zone-boundary point k = (0, 0.5, 0)", "valence_spin_splitting_meV": 0, "valence_spin_splitting_coefficient_α_eV_Å": 0.14, "conduction_spin_splitting_meV": 0, "conduction_spin_splitting_coefficient_α_eV_Å": 0.06}, "structure": {"cell": {"a": 7.822, "b": 4.22, "c": 10.405}, "sites": [["Cs", "2a", 0, 0.0516, 0], ["Pa", "2a", 0, 0.3958, 0.3996], ["B", "4b", 0.1613, 0.5174, 0.6847], ["O", "2a", 0, 0.5377, 0.7426], ["O", "2a", 0, 0.8953, 0.3993], ["O", "4b", 0.1834, 0.4125, 0.5622], ["O", "4b", 0.2041, 0.3875, 0.2574]], "relaxed_in": "r²SCAN", "starting_structure": "a guess, made by putting other elements into another crystal's structure, and relaxing or resizing it with learned potentials"}, "ground_state": {"method": "r²SCAN", "program": "dft", "energy_above_hull_meV_per_atom": 7, "magnetic_order": "none"}, "notes_on_the_results": {"notes": ["Without the coupling, the valence edge at Γ has three levels within 128 meV. With it, the second pair of levels there lies 115 meV lower than the first, and the third 403 meV lower. The closest fit to one threefold level has a split-off energy of 333 meV. That doesn't count as a value, since without the coupling another level lies only 272 meV beyond them, and may be among those pairs.", "Without the coupling, the conduction edge isn't a threefold level that lies clear of the other bands, so it gets no split-off energy.", "Spins at the valence edge: the band's two branches lie within 1 meV of each other. Near Γ they part by 2αk, with a linear coefficient α of 0.14 eV Å along [0 1 0] and next to nothing across it. The spins keep mostly to one axis, along [1 0 0]. Their component along it makes up 100% of their squared length, with each direction of k weighted by its splitting squared. But the spin–orbit field that splits the branches keeps less to one axis than the spins do, since they follow it more fully along some axes than along others. The field's share, which is the largest α² over the sum of α² along α's three principal axes, is 96%, and counts as the overall share. Rashba's pattern makes up 43% of the spins' squared length, with the same weights.", "Spins at the conduction edge: the band's two branches lie within 1 meV of each other. Near the zone-boundary point k = (0, 0.5, 0) they part by 2αk, with a linear coefficient α of 0.06 eV Å along [0 1 0], under 0.05 along [1 0 0], and next to nothing at right angles to both. The spins circle round the point at right angles to k, in Rashba's pattern. Their component along any one axis makes up at most 71% of their squared length, with each direction of k weighted by its splitting squared. Rashba's pattern makes up 96% of the spins' squared length, with the same weights."]}, "run_times": {"this_property": ["r²SCAN+SOC single point with band energies (20 atoms, 36 k-points, with a search for the band edges over many further k-points): 2.4 min on 16 vCPUs (Intel Xeon)."]}}